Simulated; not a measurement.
{"formula": "BaCuSnAs2", "space_group": "C2/m", "property": "orbital make-up of the electronic states", "method": {"name": "r²SCAN+rVV10, with Löwdin's projections of the states", "program": "our DFT code", "known_error": "In our tests on 61 crystals, our DFT code and VASP agreed within 0.05 eV on a centre and 1 point on a share nine times in ten, but another choice of orbitals often changes a share by 10 to 60% of itself, and typically moves a centre by 0.1 eV, or by 0.3 for an early metal's d and 0.7 for a metal's p."}, "notes": ["Our DFT code projects the states on free atoms' orbitals, made orthogonal by Löwdin's method, and our own script averages over energy, so counts and shares are approximate.", "A shell's centre is the mean energy of the middle 80% of its filled states, over all its element's atoms, and its marks are the means around their 10% and 90% points. Its count includes its share of the bonds, so a formally empty shell has one too.", "Energies are from the Fermi level, and states are counted down to −12 eV, or −17 for Ba 5p, Sn 5s, Sn 5p, As 4s and As 4p. A shell may have gaps between its marks, so its centre is a mean and needn't be a level. Weight in a distant band can pull a mark far out, and the centre too.", "Densities of states are of both spins, and are converged to about 5%, except beside narrow peaks and in dips. Those at the Fermi level are averaged over about 0.1 eV, so beside a steep edge they take in its tail.", "The rest of the states lies in shells that aren't named, such as most elements' outer s, or in no orbital, as between the atoms. Most metals' empty p shells aren't projected on, so their neighbours' counts and shares take in part of that weight.", "The empty d shell of Ba is projected on for the shares, and not for the counts.", "The d shell of Ba is wide enough to take in part of the neighbours' states, so its weight at the Fermi level can be too high.", "These states are calculated without spin–orbit coupling, which would split Ba 5p and Sn 5p."], "values": {"filled_shells": {"Ba 5p": {"electrons_per_atom": 6.0, "centre_eV": -13.73, "lower_mark_eV": -14.0, "upper_mark_eV": -12.8}, "Cu 3d": {"electrons_per_atom": 9.7, "centre_eV": -2.96, "lower_mark_eV": -3.9, "upper_mark_eV": -1.7}, "Sn 5s": {"electrons_per_atom": 1.6, "centre_eV": -7.06, "lower_mark_eV": -11.6, "upper_mark_eV": -1.8}, "Sn 5p": {"electrons_per_atom": 2.5, "centre_eV": null, "lower_mark_eV": null, "upper_mark_eV": -1.0}, "As 4s": {"electrons_per_atom": 1.7, "centre_eV": -10.7, "lower_mark_eV": -12.3, "upper_mark_eV": -5.3}, "As 4p": {"electrons_per_atom": 4.1, "centre_eV": -2.77, "lower_mark_eV": -5.8, "upper_mark_eV": -0.6}}, "states_at_the_fermi_level_per_eV_per_atom": 0.43, "mean_states_per_eV_per_atom_in_ranges_from_the_fermi_level": {"−1.5 to 0 eV": 0.54, "−0.3 to 0 eV": 0.4, "0 to 0.3 eV": 0.35, "0 to 1.5 eV": 0.18}, "shares_at_the_fermi_level_percent": {"As 4p": 61, "Cu 3d": 13, "Ba 5d": 9, "Sn 5p": 6, "Sn 5s": 4, "As 4s": 1, "the rest": 5}, "states_at_the_fermi_level_per_eV_per_atom_of_its_element": {"Ba 5d": 0.19, "Cu 3d": 0.28, "Sn 5s": 0.091, "Sn 5p": 0.13, "As 4s": 0.014, "As 4p": 0.66}}, "structure": {"cell": {"a": 13.235, "b": 4.136, "c": 9.493, "beta": 105.97}, "sites": [["Ba", "4i", 0.1146, 0, 0.2346], ["Cu", "4i", 0.1979, 0, 0.9068], ["Sn", "4i", 0.4264, 0, 0.3431], ["As", "4i", 0.1915, 0, 0.6249], ["As", "4i", 0.3843, 0, 0.0375]], "relaxed_in": "r²SCAN+rVV10", "starting_structure": "a calculated one from the Alexandria database"}, "ground_state": {"method": "r²SCAN+rVV10", "program": "our DFT code", "energy_above_hull_meV_per_atom": 75, "magnetic_order": "none"}, "notes_on_the_results": {"notes": ["Part of Sn 5p lies far down, among the s bands, which pull its lower mark down to −10.6 eV, and can pull its centre too, which comes out at −3.75 eV, so neither is given as a value.", "Within 1.5 eV of the Fermi level the density of states, per eV and atom and averaged over about 0.1 eV, is highest (0.75) at −1.20 eV. Within 1.5 eV of the Fermi level it is lowest (0.076) at +0.75 eV."]}, "run_times": {"this_property": ["Our DFT code, r²SCAN+rVV10 single point with density of states, 2 runs (10 atoms, 324 k-points, 2,312-point k-mesh for the density of states): 2.3 to 3.6 min each on 16 vCPUs (Intel Xeon).", "Of these, the runs added for the analysis of the shells (methods run: r²SCAN+rVV10) used 37 vCPU-minutes.", "Of these, the runs added for the analysis of the Fermi level (methods run: r²SCAN+rVV10) used 58 vCPU-minutes.", "A calculation may also rest on runs that weren't added for it."]}}